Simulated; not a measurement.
{"material": "amorphous Si₆₁B₃₉ at 2.450 g/cm³", "nominal_atomic_percent": {"B": 39.0, "Si": 61.0}, "how_its_cells_were_made": "Learned potentials (NEPs) cooled 6 melts of about 100 atoms (starting temperature 2400 to 2600 K) at 5.2 to 5.8 K/ps, at the stated density. Of several coolings of each, the amorphous one of lowest energy was annealed by the learned potential PET-MAD. The amorphous ones were 6 from NEP89. VASP, in r²SCAN+rVV10 without spin, then relaxed each glass's atoms at 0 K. Springs hindered gas molecules from forming while it was hot. The density is an input. So fast a quench leaves far more dangling bonds than a real film has, and the composition may really crystallise or unmix.", "cell": "Number 4 of 6. One cell's values scatter about the glass's.", "atoms_in_the_cell": {"B": 40, "Si": 62}, "structure": {"method": "A learned potential's quench, last relaxed in r²SCAN+rVV10 by our DFT code.", "cubic_cell_side_angstrom": 11.379, "positions_angstrom": {"B": [[6.68, 10.62, 5.73], [7.99, 10.24, 8.24], [3.93, 0.75, 11.3], [6.97, 0.29, 8.36], [3.36, 2.53, 2.42], [6.15, 9.07, 6.36], [2.22, 10.9, 2.23], [5.25, 11.22, 8.14], [0.41, 1.57, 8.59], [2.34, 1.13, 3.05], [6.95, 8.8, 7.9], [1.09, 1.32, 7.04], [0.95, 2.67, 0.37], [0.48, 7.11, 8.38], [6.15, 0.55, 6.8], [5.19, 0.63, 3.21], [2.23, 1.84, 8.36], [7.86, 0.01, 6.86], [1.57, 4.12, 6.34], [4.22, 2.22, 0.91], [0.8, 2.61, 5.87], [5.02, 10.63, 2.35], [3.9, 1.59, 3.74], [5.08, 2.15, 2.45], [2.82, 10.75, 0.52], [11.18, 4.07, 6.28], [3.58, 11.15, 3.45], [5.22, 9.44, 7.9], [5.34, 0.83, 1.27], [7.33, 6.5, 4.26], [5.06, 10.51, 6.48], [10.7, 3.0, 8.93], [4.6, 10.68, 0.58], [6.4, 10.12, 8.99], [3.63, 9.86, 1.8], [7.86, 9.6, 6.55], [10.2, 4.04, 7.72], [0.9, 4.2, 1.25], [2.36, 2.51, 6.7], [10.78, 2.34, 7.13]], "Si": [[7.46, 1.55, 9.9], [6.15, 10.01, 10.95], [9.28, 8.92, 0.16], [0.64, 1.94, 3.92], [2.29, 1.4, 0.99], [1.89, 9.84, 10.34], [10.66, 5.12, 4.56], [7.01, 8.3, 0.74], [1.33, 10.75, 6.46], [5.73, 8.68, 2.74], [4.72, 4.01, 0.17], [3.37, 10.33, 5.3], [5.93, 7.65, 4.93], [3.85, 2.64, 5.38], [9.8, 7.03, 1.52], [4.11, 6.49, 5.76], [10.29, 10.53, 1.44], [8.14, 5.47, 0.99], [7.06, 6.51, 10.63], [9.18, 1.42, 6.2], [3.51, 8.85, 8.79], [1.29, 7.54, 2.2], [2.85, 4.77, 4.89], [3.33, 7.38, 10.56], [5.98, 2.42, 6.14], [1.22, 6.52, 4.23], [1.03, 7.44, 10.27], [7.86, 2.92, 4.88], [8.91, 3.29, 1.31], [9.51, 8.65, 5.81], [1.21, 2.99, 9.83], [0.07, 11.28, 9.69], [8.21, 5.17, 5.35], [2.66, 3.98, 8.14], [8.43, 5.06, 7.63], [6.71, 10.88, 3.77], [6.88, 3.1, 2.74], [2.54, 4.33, 2.47], [5.55, 2.86, 9.64], [4.45, 5.64, 1.96], [10.93, 1.09, 0.24], [10.94, 3.67, 2.66], [2.51, 8.1, 5.45], [0.37, 6.06, 0.66], [3.97, 1.05, 9.25], [4.9, 5.82, 10.02], [3.53, 7.81, 1.48], [11.12, 10.07, 4.87], [7.2, 0.59, 0.62], [1.62, 8.55, 7.5], [10.09, 0.67, 4.23], [6.62, 5.42, 2.77], [9.67, 9.79, 9.3], [7.99, 7.15, 8.57], [8.54, 0.13, 2.53], [10.13, 7.92, 8.01], [0.65, 9.73, 2.73], [6.39, 3.94, 7.79], [9.2, 7.11, 3.99], [0.56, 5.18, 7.91], [9.45, 2.51, 10.47], [4.58, 5.38, 7.78]]}}, "density": {"method": "It's an input.", "g_per_cm3": 2.45}, "pressure": {"method": "The static pressure at that density, in r²SCAN+rVV10 by our DFT code.", "known_error": "It was within 1.5 GPa of VASP's in 19 films. It depends on the quench, and isn't a prediction of a deposited film's stress.", "gpa": 1.5}, "thermal_conductivity": {"method": "Calculated by the harmonic theory of Allen and Feldman, in r²SCAN+rVV10 without spin, by our plane-wave PAW DFT code. That relaxed the cell's atoms again at its volume, to 0.003 eV/Å, and found its force constants by perturbation theory, at 500 eV and the k-point (¼, ¼, ¼). They were interpolated to 4×4×4 wavevectors. The long-ranged forces of the Born charges are left out in this cell, where the filled and empty levels at that k-point, which may be a defect's, lie within 0.5 eV, and the levels there are smeared by 0.05 eV. A mode's diffusivity sums its couplings to the others by the heat flux, and we gave that sum's delta function a Gaussian's standard deviation of 1.4 meV, which is four spacings of the lower half of the modes. The modes have Bose–Einstein statistics, and the structure is frozen at every temperature. Anharmonicity, the long free paths of sound waves, any electrons' heat and a film's interfaces are left out.", "known_error": "It failed its check, and can read far too low. For 17 films of silicon nitride, silicon and carbon at room temperature, it gave a median 0.7 of the measured value, and 0.4 to 1.0 for eight in ten. It told them apart no better than one constant does. Hydrogenated silicon came out at a third of the measured value, and a bulk diamond-like carbon at under a tenth. Three carbon films read 0.8 to 1.5 at room temperature, and 0.4 to 0.9 at 100 K.", "cautions": ["Some of these results are doubtful; see the notes after them."], "at_300_k_w_per_m_k": 0.745, "along_x_y_and_z_at_300_k_w_per_m_k": [0.735, 0.694, 0.807], "by_temperature_w_per_m_k": {"100 K": 0.402, "150 K": 0.555, "200 K": 0.649, "250 K": 0.708, "300 K": 0.745, "400 K": 0.788, "500 K": 0.81, "600 K": 0.823}, "notes_on_the_results": {"cautions": ["In this cell, halving or doubling the Gaussian changes the value at 300 K by 10%.", "In this cell, halving or doubling the Gaussian changes the value at 100 K by 19%."]}}, "run_times": ["r²SCAN+rVV10 relaxation, perturbation theory and Allen–Feldman sums in our DFT code (102 atoms): 538 s on 16 vCPUs (AMD EPYC)."]}